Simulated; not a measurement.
{"conductor": "Au (fcc)", "boundary": "Σ25 (430)[001] symmetric tilt boundary", "disorientation_deg": 16.3, "series": ["The resistance of grain boundaries in Au (fcc): symmetric tilt about [001]", "The resistance of the Σ25 (430)[001] symmetric tilt boundary in cubic conductors"], "method": "Landauer transmission at zero bias between two semi-infinite perfect crystals, from plane-wave PAW DFT in our DFT code, in r²SCAN, PBEsol, LAK (the meta-GGA of Lebeda, Aschebrock and Kümmel) and PBEsol+SOC (with spin–orbit coupling), all on one structure. The junction's potential comes from a slab of 267 atoms, with about 15 Å or more of each crystal, k-points that span 38 Å or more, a Gaussian smearing of 0.1 eV and no search for lower electronic states. Each crystal's potential comes from a bulk run of its own. The plane waves fade out smoothly around 420 eV in r²SCAN, 330 eV in PBEsol, 570 eV in LAK and 330 eV in PBEsol+SOC. The conductance per area, G, is averaged over the electrons' energies at 300 K, with the atoms at rest, and is summed over 888 inequivalent k-points in r²SCAN, which the program refined. With G₁ and G₂ the perfect crystals' ballistic conductances, the specific resistance is 1/G − (1/G₁ + 1/G₂)/2, a formula that takes the arriving electrons' directions to be randomised. 1 fΩ m² is 10⁻¹⁵ Ω m². In r²SCAN, PBEsol, LAK and PBEsol+SOC we left out the program's second self-consistent run, at 300 K and on refined k-points.", "structure_found_by": "The clean boundary is flat, ordered and at 0 K. 1,302 trials on interatomic potentials, ranked by the learned potential PET-MAD, proposed its forms. r²SCAN relaxed the best in a periodic bicrystal, whose boundaries are about 13 Å apart, and this is the lowest that ended soundly, or the simplest that ties with it. It was then set between two perfect crystals at r²SCAN's lattice, which were held at the offset of that bicrystal's grains, and r²SCAN relaxed the 26 Å between them again, in a slab with about 7 Å or more of each.", "tests": "On 15 ordered grain boundaries in 11 conductors, 25 Å of each crystal in the slab changed the resistance by at most 0.5%. Relaxing a region about 10 Å thicker around each of those boundaries changed its resistance by at most 2%. As a second code, SIESTA with TBtrans repeated 200 of our smaller ordered boundaries in PBEsol, on the same structures and by the same formula. Of those, 95 had a guest, and 183 were drawn at random. It gave no result on 2 more. Our DFT code's whole resistance differed from SIESTA's by a median 1.3%, and by at most 20%.", "lab_check": "This method missed its lab check. As a share of what measured polycrystals show for each boundary crossed, which is itself uncertain by up to twofold, the median resistance of clean coincidence boundaries was about 90% in Al, 20% in Cu and 20% in Ni. Against less certain measurements it was about 50% in Au and 80% in Mo. Aluminium's coherent twin resisted 9 times as much as in its one measurement, in each of two programs. Earlier studies by this method missed too, as real boundaries in bulk metals resisted more than the calculated ones.", "doubts": ["Some of these results are doubtful; see the notes after them."], "results": {"r²SCAN": {"specific_resistance_fOhm_m2": 0.125, "conductance_per_fOhm_m2": 0.8082, "perfect_crystal's_ballistic_conductance_per_fOhm_m2": 0.899, "percent_of_channels_reflected": 10.1, "program's_estimate_of_the_k_sum's_error_in_the_conductance_percent": 0.4}, "PBEsol": {"specific_resistance_fOhm_m2": 0.133, "conductance_per_fOhm_m2": 0.8014, "perfect_crystal's_ballistic_conductance_per_fOhm_m2": 0.897, "percent_of_channels_reflected": 10.7, "program's_estimate_of_the_k_sum's_error_in_the_conductance_percent": 0.3}, "LAK": {"specific_resistance_fOhm_m2": 0.117, "conductance_per_fOhm_m2": 0.8151, "perfect_crystal's_ballistic_conductance_per_fOhm_m2": 0.901, "percent_of_channels_reflected": 9.5, "program's_estimate_of_the_k_sum's_error_in_the_conductance_percent": 0.3}, "PBEsol+SOC": {"specific_resistance_fOhm_m2": 0.145, "conductance_per_fOhm_m2": 0.7925, "perfect_crystal's_ballistic_conductance_per_fOhm_m2": 0.895, "percent_of_channels_reflected": 11.5, "program's_estimate_of_the_k_sum's_error_in_the_conductance_percent": 0.3}}, "range_across_methods_as_percent_of_their_mean": 21.8, "resistivity_that_one_such_boundary_across_a_line_every_10_nm_would_add_uOhm_cm": {"r²SCAN": 1.25, "PBEsol": 1.33, "LAK": 1.17, "PBEsol+SOC": 1.45}, "copper_calculated_likewise": {"boundary": "Σ25 (430)[001] symmetric tilt boundary", "specific_resistance_fOhm_m2": {"r²SCAN": 0.0798, "PBEsol": 0.0795, "LAK": 0.081}, "this_boundary's_over_that": {"r²SCAN": 1.6, "PBEsol": 1.7, "LAK": 1.4}}, "the_boundary": {"about": "In r²SCAN, for the clean boundary in the periodic bicrystal. A bond joins atoms within 3.52 Å. An atom is disturbed if its neighbours lie, as a root mean square, over a tenth of the shortest bond from their places in either grain. The grains are distorted even in their middles, so the bicrystal's two boundaries interact. ", "lattice_constants_A": [4.124, 4.124, 4.124], "energy_J_m2": 0.291, "excess_volume_A3_per_A2": 0.26, "repeat's_area_A2": 85.1, "the_boundary's_plane_is": "a mirror", "disturbed_atoms_per_nm2": 27.0, "net_bonds_missing_per_nm2": 7.1, "shortest_distances_A": {"bicrystal": {"Au–Au": 2.68}, "bulk": {"Au–Au": 2.92}}}, "its_electrons": {"method": "r²SCAN", "percent_reflected_at_0.15_eV_below_the_Fermi_level_at_it_and_0.15_eV_above": [9.6, 10, 11], "least_and_most_Bader_charge_e": {"between_the_crystals": {"Au": [-0.04, 0.02]}, "in_the_lower_crystal": {"Au": 0.0}}}, "structure": {"repeat_in_the_plane_A": [[8.249, 0.0, 0.0], [-2.0622, 10.3112, 0.0]], "lower_crystal": {"fills_the_heights_below_A": 0.026, "vectors_A": [[-4.1245, 0.0, 0.0], [2.0622, -10.3112, 0.0], [0.0, 2.8871, 0.4124]], "atoms_A": [["Au", 4.124, 10.311, 6.419]]}, "atoms_between_A": [["Au", 4.125, 8.251, 0.222], ["Au", -0.003, 8.251, 0.222], ["Au", 6.187, 0.835, 0.643], ["Au", 2.059, 0.835, 0.644], ["Au", 6.185, 3.705, 1.062], ["Au", 2.061, 3.706, 1.061], ["Au", 6.185, 6.59, 1.456], ["Au", 2.061, 6.592, 1.459], ["Au", 6.184, 9.494, 1.871], ["Au", 2.06, 9.495, 1.857], ["Au", -0.002, 2.064, 2.319], ["Au", 4.122, 2.06, 2.319], ["Au", -0.001, 4.933, 2.711], ["Au", 4.12, 4.933, 2.71], ["Au", -0.008, 7.838, 3.082], ["Au", 4.126, 7.838, 3.081], ["Au", 2.053, 0.424, 3.533], ["Au", 6.188, 0.424, 3.532], ["Au", 2.061, 3.283, 3.973], ["Au", 6.181, 3.282, 3.972], ["Au", 2.059, 6.174, 4.327], ["Au", 6.184, 6.166, 4.319], ["Au", 2.057, 9.096, 4.699], ["Au", 6.183, 9.097, 4.751], ["Au", 4.118, 1.636, 5.245], ["Au", -0.004, 1.651, 5.243], ["Au", 4.115, 4.501, 5.609], ["Au", 0.001, 4.506, 5.61], ["Au", 4.14, 7.43, 5.919], ["Au", -0.023, 7.431, 5.92], ["Au", 6.192, 0.023, 6.444], ["Au", 2.047, 0.026, 6.447], ["Au", 6.174, 2.849, 6.902], ["Au", 2.063, 2.857, 6.912], ["Au", 6.178, 5.739, 7.173], ["Au", 2.059, 5.756, 7.184], ["Au", 2.056, 8.689, 7.484], ["Au", 6.181, 8.722, 7.631], ["Au", -0.008, 1.244, 8.199], ["Au", 4.117, 1.191, 8.215], ["Au", 4.127, 4.061, 8.514], ["Au", -0.016, 4.086, 8.509], ["Au", 4.16, 7.031, 8.72], ["Au", -0.052, 7.03, 8.722], ["Au", -0.031, 9.959, 9.427], ["Au", 4.137, 9.962, 9.429], ["Au", 6.164, 2.445, 9.879], ["Au", 2.067, 2.437, 9.881], ["Au", 2.063, 5.321, 10.013], ["Au", 6.17, 5.367, 10.042], ["Au", 2.054, 8.285, 10.19], ["Au", 6.177, 8.351, 10.524], ["Au", -0.011, 0.859, 11.194], ["Au", 4.111, 0.687, 11.266], ["Au", -0.021, 3.719, 11.428], ["Au", 4.123, 3.66, 11.432], ["Au", 4.087, 6.749, 11.493], ["Au", 0.015, 6.748, 11.493], ["Au", -0.604, 9.339, 12.838], ["Au", 2.061, 5.14, 12.838], ["Au", 6.166, 5.196, 12.838], ["Au", 2.082, 2.004, 12.838], ["Au", 6.139, 1.992, 12.838], ["Au", 4.714, 9.332, 12.838], ["Au", 2.054, 8.563, 12.838], ["Au", 0.015, 6.748, 14.182], ["Au", 4.087, 6.749, 14.183], ["Au", 4.123, 3.66, 14.244], ["Au", -0.021, 3.719, 14.248], ["Au", 4.111, 0.687, 14.41], ["Au", -0.011, 0.859, 14.482], ["Au", 6.177, 8.351, 15.152], ["Au", 2.054, 8.285, 15.485], ["Au", 6.17, 5.367, 15.634], ["Au", 2.063, 5.321, 15.663], ["Au", 2.067, 2.437, 15.794], ["Au", 6.164, 2.445, 15.797], ["Au", 4.137, 9.962, 16.247], ["Au", -0.031, 9.959, 16.248], ["Au", -0.052, 7.03, 16.954], ["Au", 4.16, 7.031, 16.956], ["Au", -0.016, 4.086, 17.167], ["Au", 4.127, 4.061, 17.161], ["Au", 4.117, 1.191, 17.461], ["Au", -0.008, 1.244, 17.476], ["Au", 6.181, 8.722, 18.044], ["Au", 2.056, 8.689, 18.192], ["Au", 2.059, 5.756, 18.492], ["Au", 6.178, 5.739, 18.503], ["Au", 2.063, 2.857, 18.764], ["Au", 6.174, 2.849, 18.773], ["Au", 2.047, 0.026, 19.229], ["Au", 6.192, 0.023, 19.231], ["Au", -0.023, 7.431, 19.756], ["Au", 4.14, 7.43, 19.757], ["Au", 0.001, 4.506, 20.066], ["Au", 4.115, 4.501, 20.067], ["Au", -0.004, 1.651, 20.433], ["Au", 4.118, 1.636, 20.431], ["Au", 6.183, 9.097, 20.925], ["Au", 2.057, 9.096, 20.977], ["Au", 6.184, 6.166, 21.356], ["Au", 2.059, 6.174, 21.348], ["Au", 6.181, 3.282, 21.703], ["Au", 2.061, 3.283, 21.702], ["Au", 6.188, 0.424, 22.143], ["Au", 2.053, 0.424, 22.143], ["Au", 4.126, 7.838, 22.594], ["Au", -0.008, 7.838, 22.594], ["Au", 4.12, 4.933, 22.965], ["Au", -0.001, 4.933, 22.965], ["Au", 4.122, 2.06, 23.356], ["Au", -0.002, 2.064, 23.357], ["Au", 2.06, 9.495, 23.819], ["Au", 6.184, 9.494, 23.804], ["Au", 2.061, 6.592, 24.217], ["Au", 6.185, 6.59, 24.219], ["Au", 2.061, 3.706, 24.614], ["Au", 6.185, 3.705, 24.614], ["Au", 2.059, 0.835, 25.032], ["Au", 6.187, 0.835, 25.033], ["Au", -0.003, 8.251, 25.454], ["Au", 4.125, 8.251, 25.454]], "upper_crystal": {"fills_the_heights_above_A": 25.65, "vectors_A": [[4.1245, 0.0, 0.0], [-2.0622, 10.3112, 0.0], [0.0, -2.8871, 0.4124]], "atoms_A": [["Au", 2.062, 0.0, 19.257]]}}, "notes_on_the_results": {"doubts": ["The bicrystal in which it was searched was distorted even in its grains' middles, so thicker grains may have another form."]}, "run_times": ["r²SCAN relaxation between two leads, in our DFT code (191 atoms): 747 s on 32 vCPUs (AMD EPYC 9755).", "r²SCAN transmission in our DFT code (267 atoms): 454 s on one H100.", "PBEsol transmission in our DFT code (267 atoms): 493 s on one H100.", "LAK transmission in our DFT code (267 atoms): 782 s on one H100.", "PBEsol+SOC transmission in our DFT code (267 atoms): 3,051 s on one H100."]}